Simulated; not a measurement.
{"formula": "Ti4Mn2Si5", "space_group": "Ibam", "property": "magnetic ground state among collinear orders", "method": {"name": "r²SCAN", "program": "dft", "known_error": "On metals of V to Ni other than oxides and halides in our tests, it told rightly whether a magnet has a net moment or is an antiferromagnet in 82 of 96, made strong magnets' net moments 14% too large on average, and gave moments to 13 of 22 that have no magnetic order. Its competing phases and elements may have used any of our builds. Put on one zero, their energies agreed within 0.13 meV per atom in nine of ten, but about one magnetic run in fifty ended in another state."}, "notes": ["The moments are spins alone, and a site's is that within a sphere whose radius is about 0.4 of its atom's shortest bond.", "A label such as Ti1 counts that element's sites, in the structure's order.", "Plain r²SCAN's moments in the antiferromagnetic metals that we tested were about right where the measured ones are large, but 1 to 2 μB too high where those are about 2 μB or less. Plain r²SCAN also gives moments, small or large, to many metals that have no magnetic order."], "caution": "Some of these results are doubtful; see the notes after them.", "structure": {"cell": {"a": 7.705, "b": 15.984, "c": 4.924}, "sites": [["Ti", "8j", 0.1089, 0.1408, 0], ["Ti", "8j", 0.245, 0.4358, 0], ["Mn", "8g", 0, 0.3084, 0.25], ["Si", "4a", 0, 0, 0.25], ["Si", "8j", 0.0838, 0.5682, 0], ["Si", "8j", 0.204, 0.7827, 0]], "relaxed_in": "r²SCAN", "starting_structure": "a calculated one from the Alexandria database"}, "values": {"magnetic_order": "antiferromagnetic", "kind_of_order_is_decided_in_this_method": true, "net_moment_μB_per_formula_unit": 0.0, "site_moments_μB": {"Ti1": [0.22, -0.22], "Ti2": [0.04, -0.04], "Mn": [2.35, -2.35], "Si3": [0.07, -0.07]}, "list_of_orders": [{"order": "the ground state's order (spins opposed in none of the Mn–Mn pairs at 2.46 Å, none at 4.28 Å and all at 6.14 Å)", "energy_meV_per_magnetic_atom": -23}, {"order": "spins opposed in none of the Mn–Mn pairs at 2.46 Å, all at 4.28 Å and none at 6.14 Å", "energy_meV_per_magnetic_atom": -15.3}, {"order": "spins opposed in none of the Mn–Mn pairs at 2.46 Å, all at 4.28 Å and all at 6.14 Å", "energy_meV_per_magnetic_atom": -12.2}, {"order": "spins opposed in none of the Mn–Mn pairs at 2.46 Å, half at 4.28 Å and none at 6.14 Å", "energy_meV_per_magnetic_atom": -8.8}, {"order": "parallel spins", "energy_meV_per_magnetic_atom": 0}, {"order": "spins opposed in all of the Mn–Mn pairs at 2.46 Å, all at 4.28 Å and all at 6.14 Å", "energy_meV_per_magnetic_atom": 184}]}, "ground_state": {"method": "r²SCAN", "program": "dft", "energy_above_hull_meV_per_atom": 14}, "notes_on_the_results": {"notes": ["By their coarse meshes of k-points, the list's energies can be several meV off.", "Spins are parallel out to 4.93 Å, and opposed in all of the Mn–Mn pairs at 6.13 Å and in none at 6.52 Å. The spins form (010) layers 1.9 to 6.1 Å apart, two up and two down.", "This is the lowest state found from 23 collinear starts. The list's distances and energies, per Mn, are from rougher runs with fewer k-points, on the structure relaxed from parallel spins. With the two compared states relaxed and with the full k-points, this state lies 24 meV per Mn below parallel spins. The list leaves out further states, from −2.1 up."]}}